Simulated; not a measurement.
{"formula": "YMoB4", "space_group": "Pbam", "property": "electronic permittivity and Born charges", "method": {"name": "HSE06 perturbation theory, with the ions held, on the structure from r²SCAN", "program": "dft", "known_error": "In our tests of HSE06 on 19 crystals without moments, the electronic permittivity was typically 2% from the measured one, and at worst 35% too low."}, "notes": ["The structure's stability wasn't tested in HSE06.", "The remaining notes are on the crystal's structure and ground state.", "In an intermetallic compound, boride, carbide or silicide of a transition metal, the gap in r²SCAN can be too wide as well as too narrow."], "caution": "Some of these results are doubtful; see the notes after them.", "structure": {"cell": {"a": 6.024, "b": 11.638, "c": 3.623}, "sites": [["Y", "4g", 0.1272, 0.1496, 0], ["Mo", "4g", 0.1285, 0.417, 0], ["B", "4h", 0.0241, 0.6933, 0.5], ["B", "4h", 0.1138, 0.5473, 0.5], ["B", "4h", 0.1339, 0.9682, 0.5], ["B", "4h", 0.2141, 0.8142, 0.5]], "relaxed_in": "r²SCAN", "starting_structure": "a measured one from the Crystallography Open Database"}, "values": {"electronic_permittivity": null, "refractive_index": null, "principal_refractive_indices": null, "birefringence": null, "reflectance_below_the_gap": null, "electronic_polarisability_Å3_per_formula_unit": null, "electronic_permittivity_tensor": null, "born_charges_e": null}, "ground_state": {"method": "r²SCAN", "program": "dft", "energy_above_hull_meV_per_atom": 0, "magnetic_order": "none"}, "notes_on_the_results": {"notes": ["The numbers that follow are only as calculated, and are too unsure to count as results. The response to a field didn't converge with the k-points of our usual mesh, and no finer one was run.", "Electronic permittivity ε∞, with the ions held: 23.51 along a, 20.84 along b and 21.71 along c, with a mean of 22.02. Well below the gap and above the vibrations, the mean gives a refractive index of 4.692, and the birefringence is 0.284.", "Born charges in e, as means over directions: Y +4.07 (principal values +3.35, +3.93 and +4.92), Mo −3.19 (principal values −5.17, −2.23 and −2.17), B1 −0.04 (principal values −0.53, +0.16 and +0.26), B2 −0.42 (principal values −1.19, −0.21 and +0.15), B3 −0.03 (principal values −0.30, −0.18 and +0.40), B4 −0.40 (principal values −1.41, −0.38 and +0.59).", "Where the gap without exact exchange is narrow or closed, as it is here, HSE06's electronic permittivity can be far off."]}, "run_times": {"this_property": ["HSE06 single point (24 atoms, 30 k-points): 27 s on 16 vCPUs (AMD EPYC).", "HSE06 DFPT permittivity and Born charges with their ground state (24 atoms, 30 k-points): 23 min on 16 vCPUs (AMD EPYC).", "Together these used 6.4 vCPU-hours."]}}